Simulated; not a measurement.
{"title": "Dissociative adsorption, on bare Cu(110): W(CO)₆ dissociates at its bond to CO", "sort": "dissociative adsorption", "process": "Steps of this sort occur in chemical vapour and atomic layer deposition. These molecules and this surface are one of many combinations that were calculated for comparison, and need not be a working process.", "equation": "W(CO)₆ → W(CO)₅* + CO*", "notation": "A star marks what is bound to the surface. CO is carbonyl.", "surface": "bare Cu(110)", "molecules": ["W(CO)₆, hexacarbonyltungsten"], "series": [{"series": "on several surfaces: W(CO)₆ dissociates at its bond to CO", "what_changes": "the surface", "here": "bare Cu(110)"}, {"series": "on bare Cu(110): WL₆ dissociates at its bond to L", "what_changes": "the ligand L", "here": "CO"}], "method": {"slab": "The slab was cut from the bulk crystal, with 6 atomic layers. The lowest 2 are held at the bulk's places. The cell has r²SCAN+rVV10's own lattice constants. For this record DFT relaxed all but the 24 held atoms of the slab's 72 (Cu₇₂), in a periodic cell of 10.07 by 10.68 Å at 90° (1.08 nm²) that is 25 Å high.", "dft": "Plane-wave PAW DFT in our DFT code, with a cutoff of 540 eV (around which the plane waves fade out), a 4×4 mesh of k-points shifted from Γ by 0.5 and 0.5 of a step, Gaussian smearing of 0.2 eV and a dipole correction. Each gas is one molecule in a box, at the same cutoff. Structures were converged on r²SCAN+rVV10's own forces, to 0.03 eV/Å unless a doubt says otherwise, by our optimiser, in which a learned potential only chooses the next point. Each energy is then a single point with a search for lower electronic states, magnetic ones included. The values in rev-vdW-DF2 and RPBE are such single points on r²SCAN+rVV10's structures, and not those methods' own minima or saddles. RPBE has no dispersion term, so can put a state that dispersion binds, as it does a large adsorbed molecule, far too high.", "search": "Paths were searched with the potential PET-MAD (PET-MAD-S 1.6, learned from r²SCAN without spin), with D3(BJ) added. From 18 choices of reacting atoms it relaxed 336 poses with the bonds half made, tried to climb from 52 of them to saddles, and drove the bonds from 30 other starts, and found 48 paths, repeats included. The choices were of these sorts: over one Cu atom; with the molecule's W brought to a Cu atom bonded to seven Cu, and its C to a Cu atom bonded to seven Cu; with the molecule's W brought to a Cu atom bonded to seven Cu, and its C to a Cu atom bonded to eleven Cu; with the molecule's W brought to a Cu atom bonded to eleven Cu, and its C to a Cu atom bonded to seven Cu; with the molecule's W brought to a Cu atom bonded to eleven Cu, and its C to a Cu atom bonded to eleven Cu; with only the ligand brought to a Cu atom bonded to seven Cu. A second learned potential made 172 further searches for saddles and relaxed 200 poses of the adsorbed gas. 7 of the lowest paths were then tried in DFT. A path, or another reaction altogether, may exist.", "zero_point_terms": "They are harmonic, from the vibrations of 15 atoms at and around the reacting bonds, with all the others held. Each is for r²SCAN+rVV10's own states, and needn't suit a method whose value is between others.", "warnings": "The optimiser's points go through the program's interface for dynamics, which can warn of a trajectory's energy whenever the search jumps to an unrelated structure. A real change of electronic state at a given structure shows against its single point, and is then listed as a doubt."}, "known_errors": ["This sort of step missed our check against measurements. Against 10 barriers from the gas to the dissociation of H₂, CH₄ and NH₃ on elemental metals, derived from experiments, r²SCAN+rVV10 was off by 0.34 eV on average (55% of their mean size), and too low in 9. Of 24 differences over 0.3 eV between those cases, r²SCAN+rVV10 had the right sign in 24, and was off by 0.26 eV (35%) on average. Most of the references are for a rigid face, where ours relaxes. That of H₂ on Ru is on the way in from the gas, where ours is a later saddle. No precursor was checked.", "In 97 random steps of this kind, searched with one potential, a second search with twice the tries found a path more than 0.1 eV lower, or one with no barrier, in 16, where barriers averaged 0.9 eV. Three slower ones hadn't ended, and neither search can find a mechanism that wasn't among its routes.", "On our structures, mostly of non-metals, VASP's single points repeated 133 of r²SCAN+rVV10's barriers to 0.008 eV on average (1% of their mean size), and 159 reaction energies to 0.012 eV (1%). A finer k-mesh moved such values by under 0.01 eV on average (under 1%), and by 0.17 eV at most.", "Energies are electronic ones, extrapolated to no smearing, with no zero-point, thermal or entropy terms and no spin–orbit coupling. They hold for this slab and coverage, and the slab's size wasn't varied for this case."], "doubts": ["Some of these results are doubtful; see the notes after them."], "reacting_bonds": {"where_the_product's_search_began": "with the molecule's W brought to a Cu atom bonded to seven Cu, and its C to a Cu atom bonded to eleven Cu", "bonds_to_break": ["W73–C76"], "pairs_that_the_search_drew_together": ["W73–Cu67", "C76–Cu56"]}, "outcome": "No path for this step was found, so the barrier is unknown. One search ended thus: “The search hadn't ended after 540 DFT calculations.” The surface after the step is the product that the potential put first, relaxed by DFT. The lowest product found is another.", "values": [{"quantity": "barrier", "definition": "No path was found.", "eV": null}, {"quantity": "adsorption energy", "definition": "The energy of the adsorbed complex less that of the reactants apart. It's negative where the gas binds, before it reacts. Only places near the reacting sites were searched.", "eV": {"r²SCAN+rVV10": -1.29, "rev-vdW-DF2": -0.54, "RPBE": 1.23}, "agreement": "The slab's 2 methods with dispersion agree on the sign, and span 0.75 eV, or 58% of r²SCAN+rVV10's value. RPBE, without dispersion, has the opposite sign to r²SCAN+rVV10.", "zero_point_term_to_add_eV": {"r²SCAN+rVV10": -0.03}}, {"quantity": "reaction energy", "definition": "The energy of the surface after the step less that of the reactants apart. It's negative where the step releases energy.", "eV": {"r²SCAN+rVV10": -2.9, "rev-vdW-DF2": -2.08, "RPBE": -0.17}, "agreement": "The slab's 2 methods with dispersion agree on the sign, and span 0.82 eV, or 28% of r²SCAN+rVV10's value. RPBE, without dispersion, has the same sign as r²SCAN+rVV10.", "zero_point_term_to_add_eV": {"r²SCAN+rVV10": -0.05}}, {"quantity": "reaction energy to the lowest product found", "definition": "The same equation's energy, to the lowest product of a separate search over sites and conformers, which a learned potential proposed and DFT relaxed. No path to that product was calculated. This case's series take this value. Its route or site, before it relaxed: with the molecule's W brought to a Cu atom bonded to eleven Cu, and its C to a Cu atom bonded to eleven Cu. In it C76 is bonded to O77 and Cu64.", "eV": {"r²SCAN+rVV10": -2.98, "rev-vdW-DF2": -2.17, "RPBE": -0.35}, "agreement": "The slab's 2 methods with dispersion agree on the sign, and span 0.81 eV, or 27% of r²SCAN+rVV10's value. RPBE, without dispersion, has the same sign as r²SCAN+rVV10."}], "states": {"about": "All of these are r²SCAN+rVV10's, unless a key names another method. An atom's number is its place in the cell, and a bonded neighbour is any atom within about 1.3 times the sum of the covalent radii, which at a saddle can be a mere contact. Energies count from the surface before the step, with any arriving gas far away. Stiff vibrations are the harmonic ones above 1300 cm⁻¹, of the atoms around the reacting bonds alone. Where a molecule has no bound empty level, its LUMO is a state of its box. A d band's centre is taken from 10 eV below the Fermi level to 5 eV above. The dipole is the whole cell's, and is positive where its positive end is on top.", "in_order": [{"state": "the surface before the step", "is": "a minimum", "bonded_neighbours_Å": {"Cu56": "11 Cu at 2.46 to 2.56", "Cu67": "Cu47 2.45, Cu59 2.46, Cu58 2.46, Cu56 2.46, Cu55 2.46, Cu70 2.52, Cu64 2.52"}, "bader_charges_e": {"Cu56": -0.01, "Cu67": 0.0}, "work_function_eV": 4.54, "d_band_centres_from_the_fermi_level_eV": {"Cu56": -2.87, "Cu67": -2.46}, "dipole_e_Å": -0.02}, {"state": "the arriving gas", "is": "a molecule of WC₆O₆", "lengths_Å": {"W73–C76": 2.05}, "stiff_vibrations_per_cm": [2039, 2039, 2040, 2065, 2066, 2168], "bonded_neighbours_Å": {"W73": "C84 2.05, C76 2.05, C80 2.05, C78 2.05, C82 2.05, C74 2.05", "C76": "O77 1.14, W73 2.05"}, "bader_charges_e": {"W73": 1.63, "C76": 0.9}, "homo_lumo_gap_eV": {"r²SCAN+rVV10": 3.86}}, {"state": "the adsorbed complex", "is": "a minimum off the path, the lowest that was found with the gas whole, which may lie at another site", "energy_eV": -1.29, "lengths_Å": {"W73–C76": 2.21, "C76–Cu67": 1.92, "C78–Cu70": 1.92}, "stiff_vibrations_per_cm": [1702, 1707, 1973, 2027, 2044, 2105], "bonded_neighbours_Å": {"Cu67": "C76 1.92, Cu70 2.45, Cu47 2.49, Cu59 2.51, Cu58 2.51, Cu56 2.53, Cu55 2.53, Cu64 2.55, W73 2.88", "Cu70": "C78 1.92, Cu67 2.45, Cu38 2.49, Cu58 2.51, Cu59 2.51, Cu49 2.53, Cu50 2.53, Cu61 2.56, W73 2.88", "W73": "C82 2.00, C80 2.00, C84 2.04, C74 2.04, C78 2.20, C76 2.21, Cu70 2.88, Cu67 2.88", "C76": "O77 1.19, Cu67 1.92, W73 2.21", "C78": "O79 1.19, Cu70 1.92, W73 2.20"}, "bader_charges_e": {"Cu67": 0.08, "Cu70": 0.08, "W73": 1.59, "C76": 0.66, "C78": 0.67, "sum over the atoms from the gas": -0.57}, "work_function_eV": 4.51, "dipole_e_Å": -0.07, "other_bonds_since_the_reactants": "Cu61–O79, Cu64–O77, Cu67–C76, Cu70–W73 and Cu70–C78 formed"}, {"state": "the surface after the step", "is": "a minimum", "energy_eV": -2.9, "lengths_Å": {"W73–C76": 4.52, "W73–Cu67": 2.77, "C76–Cu56": 3.97}, "stiff_vibrations_per_cm": [1864, 1887, 1896, 1931, 2073, 2099], "bonded_neighbours_Å": {"Cu56": "11 Cu at 2.46 to 2.57", "Cu67": "C80 2.11, Cu58 2.48, Cu55 2.49, Cu47 2.51, Cu56 2.51, Cu59 2.51, Cu70 2.53, Cu64 2.57, W73 2.77", "W73": "C82 1.98, C84 2.06, C74 2.07, C80 2.07, C78 2.08, Cu70 2.75, Cu72 2.76, Cu67 2.77, Cu69 2.78, Cu58 2.99", "C76": "O77 1.14, Cu64 1.83"}, "bader_charges_e": {"Cu56": -0.03, "Cu67": 0.09, "W73": 1.45, "C76": 1.01, "sum over the atoms from the gas": -0.62}, "work_function_eV": 5.09, "dipole_e_Å": -0.37, "other_bonds_since_the_reactants": "Cu58–W73, Cu64–C76, Cu67–C80, Cu69–W73, Cu69–C74, Cu70–W73, Cu70–C84, Cu72–W73 and 1 more formed"}]}, "structures": {"about": "Positions in Å of the reacting groups and the atoms that hold them, with the vacuum along +z. The slab is periodic in its plane, so two bonded atoms may be printed a cell apart. The minima and saddles are r²SCAN+rVV10's.", "the surface before the step": "Cu47 2.52 0.00 9.77; Cu55 1.26 -1.78 11.08; Cu56 1.26 1.78 11.08; Cu58 3.78 -1.78 11.08; Cu59 3.78 1.78 11.08; Cu64 0.00 0.00 12.22; Cu67 2.52 0.00 12.22; Cu69 2.52 -3.56 12.22; Cu70 5.04 0.00 12.22; Cu72 5.04 -3.56 12.22", "the surface after the step": "Cu47 2.52 0.01 9.79; Cu55 1.24 -1.77 11.03; Cu56 1.27 1.76 11.08; Cu58 3.78 -1.78 11.04; Cu59 3.78 1.76 11.07; Cu64 -0.04 0.01 12.27; Cu67 2.53 -0.04 12.29; Cu69 2.51 -3.49 12.29; Cu70 5.06 -0.05 12.28; Cu72 5.04 -3.53 12.29; W73 3.82 -1.77 14.03; C74 2.11 -2.91 14.29; O75 1.16 -3.39 14.76; C76 -0.44 -0.26 14.04; O77 -0.66 -0.49 15.13; C78 5.05 -3.40 14.38; O79 5.68 -4.20 14.95; C80 2.74 -0.05 14.39; O81 2.28 0.87 14.95; C82 3.81 -1.81 16.01; O83 3.80 -1.83 17.16; C84 5.48 -0.57 14.31; O85 6.37 -0.02 14.81"}, "notes_on_the_results": {"doubts": ["One of the potential's lowest adsorbed complexes reacted as DFT relaxed it, by this step or another, so there may be a way with no barrier, or a deeper well before the saddle."]}, "run_times": ["search for the step's paths with the learned potential PET-MAD and D3(BJ), 2 runs (85 atoms): 3,171 to 3,789 s each on 16 vCPUs (AMD EPYC, Intel Xeon).", "first guesses at the step's saddles with the learned potential PET-MAD and D3(BJ), 2 runs (85 atoms): 391 to 522 s each on 16 vCPUs (AMD EPYC).", "searches for saddles and their ends with a learned potential, and not DFT, 6 runs (85 atoms): 30 to 537 s each on one shared H100.", "turning groups about their bonds, with no energies, 2 runs: 3 s each on 4 vCPUs (AMD EPYC, Intel Xeon).", "relaxations with a learned potential, and not DFT, 3 runs (85 atoms): 32 to 53 s each on one shared H100.", "checks of the proposed structures with the learned potential PET-MAD and D3(BJ), 3 runs (85 atoms): 20 to 157 s each on 8 vCPUs (AMD EPYC).", "r²SCAN+rVV10 relaxation in our DFT code, with the learned potential PET-MAD choosing the steps (72 atoms): 162 s on 16 vCPUs (Intel Xeon).", "r²SCAN+rVV10 single point in our DFT code, with a search for lower electronic states (72 atoms): 1,528 s on 16 vCPUs (Intel Xeon).", "r²SCAN+rVV10 relaxation of a molecule in our DFT code, with the learned potential PET-MAD choosing the steps, 2 runs (13 atoms): 105 to 215 s each on 8 vCPUs (AMD EPYC).", "r²SCAN+rVV10 single point of a molecule in our DFT code, with a search for lower electronic states (13 atoms): 50 s on 8 vCPUs (AMD EPYC).", "r²SCAN+rVV10 search for saddles and their ends in our DFT code, with the learned potential PET-MAD choosing the steps, 2 runs (85 atoms): 28,120 to 30,510 s each on 32 vCPUs (AMD EPYC).", "r²SCAN+rVV10 relaxation in our DFT code, with the learned potential PET-MAD choosing the steps, 12 runs (85 atoms): 324 to 1,209 s each on 32 vCPUs (AMD EPYC, Intel Xeon).", "r²SCAN+rVV10 single point in our DFT code, with a search for lower electronic states, 12 runs (85 atoms): 412 to 1,361 s each on 32 vCPUs (AMD EPYC, Intel Xeon).", "search for the lowest product with the learned potential PET-MAD and D3(BJ) (85 atoms): 416 s on 16 vCPUs (AMD EPYC).", "rev-vdW-DF2 single point in our DFT code, with a search for lower electronic states, 3 runs (85 atoms): 404 to 586 s each on 32 vCPUs (AMD EPYC, AMD EPYC 9755, Intel Xeon).", "RPBE single point in our DFT code, with a search for lower electronic states, 3 runs (85 atoms): 322 to 575 s each on 32 vCPUs (AMD EPYC, Intel Xeon).", "rev-vdW-DF2 single point of a molecule in our DFT code, with a search for lower electronic states (13 atoms): 41 s on 8 vCPUs (AMD EPYC).", "RPBE single point of a molecule in our DFT code, with a search for lower electronic states (13 atoms): 24 s on 8 vCPUs (AMD EPYC).", "rev-vdW-DF2 single point in our DFT code, with a search for lower electronic states (72 atoms): 856 s on 16 vCPUs (Intel Xeon).", "RPBE single point in our DFT code, with a search for lower electronic states (72 atoms): 310 s on 16 vCPUs (AMD EPYC).", "r²SCAN+rVV10 force constants by finite differences in our DFT code, 2 runs (85 atoms): 2,529 to 5,555 s each on 32 vCPUs (AMD EPYC, Intel Xeon).", "r²SCAN+rVV10 force constants by finite differences in our DFT code (13 atoms): 570 s on 8 vCPUs (AMD EPYC).", "r²SCAN+rVV10 force constants by finite differences in our DFT code (72 atoms): 725 s on 16 vCPUs (Intel Xeon)."]}